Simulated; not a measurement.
{"formula": "Dy2Cu2In", "space_group": "P4/mbm", "property": "optical response and colour of a metal", "method": {"name": "r²SCAN", "program": "our DFT code", "known_error": "In our tests on 21 metals, its reflectance near 633 nm missed the measured one by 4 percentage points in the median, but by 19 to 28 in copper, TiN and AuAl₂, and in an earlier test by 38 in VN."}, "notes": ["The spectrum is that of independent particles, without local fields or spin–orbit coupling. The free electrons' damping isn't calculated, but taken as 0.1 eV. The transitions between bands are smeared by 0.1 eV, and their lifetimes, which would smooth peaks and dips, are left out.", "A reflectance is a flat surface's at normal incidence, and the colour is that of its mirror reflection in daylight. They and ε are means over polarisations. The film is free-standing and has that mean ε, and the sunlight is AM1.5G. The sphere is far smaller than the wavelength, and a value for a range is a mean over photon energy. The dip is the lowest clear local minimum from 390 to 750 nm, and its place is only rough.", "r²SCAN puts the filled d bands of Cu too high, so any transitions from them begin too low, in a true metal by some tenths of an eV. The 4f electrons of Dy are held in the core, so every transition from or to them is missing.", "The lowest plasmon is taken as the first energy at which ε₁ rises through zero with an ε₂ under 2, or under 5 if that zero is sharp. The strongest peak of energy loss can lie far higher. Over 8 eV ε₁ often grazes zero, so the plasmon can be many eV wide, and another zero could have counted. Its energy hasn't been tested against measurement.", "The remaining notes are on the crystal's structure and ground state.", "Dy is calculated as trivalent, with its 4f electrons held in the core, so their moment and levels are left out. Its PAW file is pslibrary's, regenerated with an added f projector that was set by agreement with VASP."], "structure": {"cell": {"a": 7.487, "c": 3.701}, "sites": [["Dy", "4g", 0.1733, 0.6733, 0], ["Cu", "4h", 0.3804, 0.8804, 0.5], ["In", "2b", 0, 0, 0.5]], "relaxed_in": "r²SCAN", "starting_structure": "a calculated one from the Open Quantum Materials Database"}, "values": {"unscreened_plasma_energy_of_free_electrons_eV": 3.92, "least_unscreened_plasma_energy_over_polarisations_eV": 3.27, "polarisation_of_plasmon_and_onset": "along c", "lowest_plasmon_eV": 13.41, "interband_onset_eV": null, "reflectance_percent": {"450 nm": 47, "550 nm": 44, "633 nm": 53, "650 nm": 54}, "permittivity_at_633_nm": {"ε1": -2.0, "ε2": 15}, "dip_in_reflectance": {"wavelength_nm": 530, "reflectance_percent": 43}, "interband_ε2": {"0.5 eV": 57, "0.75 eV": 32, "1 eV": 38, "1.25 eV": 28, "1.5 eV": 19, "2 eV": 15, "3 eV": 12, "5 eV": 5.9}, "plasmonic_quality_−ε1/ε2_at_633_nm": 0.13, "colour_CIELAB": {"L*": 74, "a*": 7, "b*": 0, "C*": 7}, "sunlight_absorbed_by_an_opaque_piece_percent": 41, "daylight_through_a_10_nm_film_percent": 34, "width_of_hyperbolic_range_eV": 0.0, "absorption_of_a_small_sphere_in_water_um2_per_um3": {"400 to 700 nm": 19, "700 to 1350 nm": 5.7}, "mean_interband_ε2_from_800_to_2500_nm": 32}, "ground_state": {"method": "r²SCAN", "program": "our DFT code", "energy_above_hull_meV_per_atom": 0, "magnetic_order_without_4f_moments": "none"}, "notes_on_the_results": {"notes": ["The free electrons' plasma energy is 3.92 eV (3.3 across c and 5.0 along c). The plasmon is given for light polarised along c, where the crystal conducts best. That polarisation's ε₁ first rises through zero at 2.17 eV, but with an ε₂ of 6.1 that is too damped to count as a plasmon. The lowest zero that is sharp, or has little loss, is the plasmon at 13.41 eV.", "For light polarised along c, the ε₂ of the transitions between bands is already over 1 at 0.3 eV, the lowest energy that is looked at, so no onset is given. A clear window, in which it stays under 1 just above the plasmon, is looked for only where the plasmon lies under 5 eV.", "At 633 nm, depending on the polarisation, it reflects 55% across c and 51% along c, a contrast of 3 points by the unrounded values.", "Between 0.5 and 5 eV, a small sphere of it in water absorbs with its most prominent peak at 2.16 eV, where its cross-section for each volume is 20 μm² per μm³ and ε is −0.16 + 6.1i for the polarisation that absorbs most. By 5 eV that cross-section has risen further, to 88. The sphere's plasmon needs ε₁ near −3.5 and a small ε₂.", "From 2.17 eV to 3.47 eV, ε₁ is negative for one polarisation and positive for another, and that is the widest of several such stretches. But to count as hyperbolic it has to be larger in size than ε₂ in both, and no such range is 0.05 eV wide. Within that stretch it comes nearest at 2.68 eV, where ε is −2.6 + 13i across c and 2.9 + 14i along c."]}, "run_times": {"this_property": ["Our DFT code, r²SCAN single point with independent-particle optics (10 atoms, 256 k-points, 80 empty bands): 40 min on 4 vCPUs (AMD EPYC)."]}}